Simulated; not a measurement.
{"formula": "ZnTe", "space_group": "F-43m", "property": "the gap in a hybrid made for molecules, with unscreened exchange at long range", "method": {"name": "a long-range corrected hybrid, starting from the crystal as relaxed in r²SCAN+rVV10", "program": "dft", "settings": {"hybrid": "CAM-B3LYP"}, "run_in": "CAM-B3LYP", "as_run": ["The DFT code calculated the crystal as relaxed in r²SCAN+rVV10, with no atom moved, in CAM-B3LYP, which has 19% exact exchange at short range and 65% at long range, with parameters fitted to molecules."], "in_general": "CAM-B3LYP (Yanai et al., 2004) and LC-ωPBE (Vydrov and Scuseria, 2006) lack a crystal's screening. Spin–orbit coupling and zero-point motion are left out. Allowing for those, in our tests CAM-B3LYP's gaps were 1 to 3 eV too wide in semiconductors and main-group oxides, and LC-ωPBE's 4 to 5, reaching 5 and 7 with partly filled d shells. CAM-B3LYP was within about 1 eV in alkali halides and alkaline-earth fluorides. The DFT code gives the levels and the moments. Our own scripts find the band edges, taking levels between the k-mesh's points from a like hybrid of shorter range.", "caveats": ["Spin–orbit coupling, which is left out, may narrow this gap. In our tests on 257 tellurides, pooled over methods from PBE and r²SCAN to hybrids and G₀W₀, it took 0.2 eV off the gap in the median, and up to 0.6."]}, "notes": ["The DFT code calculated the crystal as relaxed in r²SCAN+rVV10, with no atom moved, in CAM-B3LYP, which has 19% exact exchange at short range and 65% at long range, with parameters fitted to molecules."], "structure": {"cell": {"a": 6.082}, "sites": [["Zn", "4a", 0, 0, 0], ["Te", "4c", 0.25, 0.25, 0.25]], "relaxed_in": "r²SCAN+rVV10", "starting_structure": "a measured one from the Crystallography Open Database"}, "values": {"band_gap_by_CAM-B3LYP_in_eV": 4.68}, "notes_on_the_results": {"notes": ["Band gap (CAM-B3LYP): 4.68 eV, direct, at Γ. Spin–orbit coupling, which is left out, may narrow this gap. In our tests on 257 tellurides, pooled over methods from PBE and r²SCAN to hybrids and G₀W₀, it took 0.2 eV off the gap in the median, and up to 0.6. r²SCAN+rVV10's own gap is 1.83 eV, and direct."]}, "run_times": {"this_calculation": ["CAM-B3LYP single point (2 atoms, 6×6×6 k-mesh): 12 s on 16 vCPUs (Intel Xeon).", "The DFT code, double-range-separated hybrid single point with band energies (2 atoms, 6×6×6 k-mesh, bands at 3 k-points): 7 s on 16 vCPUs (Intel Xeon).", "Together these used 5.1 vCPU-minutes."]}}